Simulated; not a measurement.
{"formula": "Sr11Ru4O24", "space_group": "I4_1/a", "property": "electronic permittivity and Born charges", "method": {"name": "HSE06 perturbation theory, with the ions held, on the structure from r²SCAN, in its magnetic order and averaged over that order's domains", "program": "dft", "known_error": "In our tests of HSE06 on 15 magnetic insulators, beside four in which it gave no value or didn't finish, the electronic permittivity was typically 6% from the measured one, and no crystal's mean error was much over 10%, except in two compounds of Eu, whose values were 20 and 51% too high, but no tested crystal had a moment on a 4d or 5d metal."}, "notes": ["The indices and the reflectance, at normal incidence, hold well below the gap and above the vibrations, and the polarisability is by Clausius and Mossotti's relation. A single permittivity is a mean over directions, and the single index and the reflectance follow from the mean electronic permittivity. The principal indices are listed lowest first, and the birefringence is their spread.", "Tensors have x along a and y in the plane of a and b, and a Born tensor is that of the atom at its site's listed position, with a row for each direction of the field. An element's sites are numbered in the structure's order.", "The structure's stability wasn't tested in HSE06.", "The remaining notes are on the crystal's structure and ground state.", "r²SCAN can choose the wrong magnetic order, or give one to a crystal that really has none."], "caution": "Some of these results are doubtful; see the notes after them.", "structure": {"origin_choice": 2, "cell": {"a": 11.669, "c": 15.93}, "sites": [["Sr", "4a", 0, 0.25, 0.125], ["Sr", "8e", 0, 0.25, 0.3616], ["Sr", "16f", 0.0252, 0.0378, 0.7183], ["Sr", "16f", 0.204, 0.0124, 0.1376], ["Ru", "8c", 0, 0, 0], ["Ru", "8d", 0, 0, 0.5], ["O", "16f", 0.0135, 0.4765, 0.1181], ["O", "16f", 0.0767, 0.4225, 0.5851], ["O", "16f", 0.096, 0.1271, 0.4766], ["O", "16f", 0.1047, 0.4377, 0.4213], ["O", "16f", 0.1142, 0.1132, 0.9975], ["O", "16f", 0.1212, 0.3827, 0.9812]], "relaxed_in": "r²SCAN", "starting_structure": "a guess, made by putting other elements into another crystal's structure, and relaxing or resizing it with learned potentials"}, "values": {"electronic_permittivity": 5.28, "refractive_index": 2.3, "principal_refractive_indices": [2.287, 2.287, 2.323], "birefringence": 0.037, "reflectance_below_the_gap": 0.155, "electronic_polarisability_Å3_per_formula_unit": 76.2, "electronic_permittivity_tensor": [[5.23, 0, 0], [0, 5.23, 0], [0, 0, 5.4]], "born_charges_e": [{"site": "Sr1", "mean": 2.61, "tensor": [[2.75, 0.21, 0], [-0.21, 2.75, 0], [0, 0, 2.32]]}, {"site": "Sr2", "mean": 2.54, "tensor": [[2.53, -0.08, 0], [-0.32, 2.46, 0], [0, 0, 2.65]]}, {"site": "Sr3", "mean": 3.1, "tensor": [[3.17, -0.13, -0.23], [0.07, 3.14, 0.21], [0.16, -0.04, 3.0]]}, {"site": "Sr4", "mean": 2.55, "tensor": [[2.45, 0.08, 0.39], [0.1, 2.78, 0.26], [0.31, 0, 2.43]]}, {"site": "Ru1", "mean": 6.78, "tensor": [[6.48, 0.58, -0.32], [0.6, 6.59, 0.32], [-0.13, 0.08, 7.26]]}, {"site": "Ru2", "mean": 7.64, "tensor": [[7.7, -0.07, -0.25], [-0.13, 7.14, -0.73], [-0.01, -0.52, 8.1]]}, {"site": "O1", "mean": -2.66, "tensor": [[-2.11, 0.02, -0.39], [-0.09, -1.88, 0.35], [-0.18, 0.46, -3.98]]}, {"site": "O2", "mean": -2.35, "tensor": [[-2.27, 0.58, -0.72], [0.79, -1.92, 0.64], [-0.87, 0.6, -2.85]]}, {"site": "O3", "mean": -2.43, "tensor": [[-2.49, -1.34, 0.38], [-1.36, -3.16, 0.4], [0.45, 0.3, -1.64]]}, {"site": "O4", "mean": -2.38, "tensor": [[-2.63, 0.65, 1.27], [0.69, -1.77, -0.76], [1.36, -0.66, -2.75]]}, {"site": "O5", "mean": -2.54, "tensor": [[-2.87, -1.23, 0.03], [-1.39, -2.81, 0.09], [0.22, 0.16, -1.95]]}, {"site": "O6", "mean": -2.43, "tensor": [[-2.73, 1.05, 0.21], [1.13, -2.73, -0.33], [0.22, -0.34, -1.84]]}]}, "ground_state": {"method": "r²SCAN", "program": "dft", "energy_above_hull_meV_per_atom": 8, "magnetic_order": "antiferromagnetic", "kind_of_order_is_decided_in_this_method": false}, "notes_on_the_results": {"notes": ["Where the gap without exact exchange is narrow or closed, as it is here, HSE06's electronic permittivity can be far off.", "The remaining notes are on the crystal's structure and ground state.", "The magnetic order is undecided, since the lowest states are too close to rank with confidence.", "Without a U, the gap in r²SCAN of a compound with moments on an open d shell can be several times too narrow.", "The ground state leaves out spin–orbit coupling, which is strong on Ru, and can change or remove the moments, and with them the order and any gap."]}, "run_times": {"this_property": ["HSE06 single point (78 atoms, 2×2×2 k-mesh, spin-polarised): 8.2 min on 16 vCPUs (Intel Xeon).", "HSE06 DFPT permittivity and Born charges with their ground state (78 atoms, 2×2×2 k-mesh, further k-points of its own for the field's response, spin-polarised): 3.2 h on 32 vCPUs (Intel Xeon).", "Together these used 103 vCPU-hours."]}}